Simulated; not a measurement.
{"formula": "Ba3Sc2MoO9", "space_group": "P-3m1", "property": "band gap under pressure", "method": {"name": "r²SCAN, from cells of slightly less and more volume with the shape and atoms relaxed, at 0 K", "program": "dft", "known_error": "In our tests of r²SCAN on nine mostly stiff crystals without moments, the gap's dE/d ln V was on average 1.0 eV from the measured one and its dE/dP 7 meV per GPa, though a soft crystal's error per GPa can be many times that."}, "notes": ["The remaining notes are on the crystal's structure and ground state.", "The gap in r²SCAN is typically 20 to 30% too narrow, by our tests."], "caution": "Some of these results are doubtful; see the notes after them.", "values": {"gap_slope_with_pressure_meV_per_GPa": -5.6, "gap_slope_with_log_volume_eV": 0.79, "least_direct_gap_slope_with_log_volume_eV": 1.36, "hydrostatic_bulk_modulus_GPa": 142}, "structure": {"cell": {"a": 5.819, "c": 7.14}, "sites": [["Ba", "1a", 0, 0, 0], ["Ba", "2d", "1/3", "2/3", 0.326], ["Sc", "2d", "1/3", "2/3", 0.8433], ["Mo", "1b", 0, 0, 0.5], ["O", "3e", 0.5, 0, 0], ["O", "6i", 0.157, 0.843, 0.6545]], "relaxed_in": "r²SCAN", "starting_structure": "a guess, made by putting other elements into another crystal's structure, and relaxing or resizing it with learned potentials"}, "ground_state": {"method": "r²SCAN", "program": "dft", "energy_above_hull_meV_per_atom": 0, "band_gap_eV": 2.24, "magnetic_order": "none"}, "notes_on_the_results": {"notes": ["With 2% less and more volume (steps of 0.02 in ln V), and the shape and atoms relaxed, the pressure changes by +2.97 and −2.69 GPa, which is a bulk modulus of 142 GPa. Each 1% of volume changes a by 0.33% and c by 0.34%.", "The r²SCAN gap changes by −13 meV when squeezed and by +19 meV when stretched, so dE/d ln V is 0.79 eV and dE/dP is −5.6 meV per GPa.", "The least direct gap changes by −28 meV when squeezed and by +27 meV when stretched, so its dE/d ln V is 1.36 eV and its dE/dP is −9.6 meV per GPa.", "A slope of under 1 eV in the volume is within the method's error, so even its sign is unsure."]}, "run_times": {"this_property": ["r²SCAN relaxation in a fixed cell, 5 runs (15 atoms, 243 k-points): from 6 s (2 steps) to 20 s (5 steps) on 16 vCPUs (AMD EPYC), summing to 71 s.", "r²SCAN single point with band energies, 3 runs (15 atoms, 4×4×4 k-mesh, bands at 36 k-points): 14 to 15 s each on 4 vCPUs (AMD EPYC), summing to 43 s.", "Together these used 22 vCPU-minutes."]}}